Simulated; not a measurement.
{"formula": "CsYTe3O8", "space_group": "R-3", "property": "the gap, split-off energies, and Rashba and valley splittings of an insulator", "method": {"name": "a study of the band edges with spin–orbit coupling, starting from the crystal as relaxed in r²SCAN", "program": "dft", "settings": {"functional": "r2SCAN"}, "run_in": "r²SCAN with spin–orbit coupling", "as_run": ["The DFT code calculated the crystal again in r²SCAN with spin–orbit coupling, self-consistently and with no atom moved."], "in_general": "The DFT code finds the band edges self-consistently with spin–orbit coupling, on the ground state's structure. A Rashba or other linear coefficient is half the slope at which the spins' branches part, from where time reversal joins them. In r²SCAN, split-off energies lie typically 5% under the measurements in Carrier and Wei (arXiv:cond-mat/0403409). One giant Rashba splitting matches Sakano's photoemission (arXiv:1205.3005). The gaps are too narrow. The DFT code gives the levels and spins. Our own scripts take their differences and slopes, and take the crystal field out of a split-off energy by Hopfield's model."}, "notes": ["The DFT code calculated the crystal again in r²SCAN with spin–orbit coupling, self-consistently and with no atom moved.", "The crystal has an inversion, which with time reversal keeps every level twofold, so no band's spins are split."], "values": {"band_gap_with_spin–orbit_coupling_in_r²SCAN_in_eV": 3.81, "split-off_energy_of_the_valence_edge_in_r²SCAN_in_eV": null, "spin_splitting_at_the_valence_edge_in_r²SCAN_in_meV": 0, "linear_coefficient_of_the_valence_edge's_spin_splitting_in_r²SCAN_in_eV_Å": 0, "share_of_Rashba's_pattern_in_the_valence_edge's_spins_in_r²SCAN_in_%": 0, "share_of_the_valence_edge's_spins_on_one_axis_in_r²SCAN_in_%": null, "overall_share_of_the_valence_edge's_spins_on_one_axis_in_r²SCAN_in_%": null, "split-off_energy_of_the_conduction_edge_in_r²SCAN_in_eV": null, "spin_splitting_at_the_conduction_edge_in_r²SCAN_in_meV": 0, "linear_coefficient_of_the_conduction_edge's_spin_splitting_in_r²SCAN_in_eV_Å": 0, "share_of_Rashba's_pattern_in_the_conduction_edge's_spins_in_r²SCAN_in_%": 0, "share_of_the_conduction_edge's_spins_on_one_axis_in_r²SCAN_in_%": null, "overall_share_of_the_conduction_edge's_spins_on_one_axis_in_r²SCAN_in_%": null, "valley_splitting_of_the_valence_edge_in_r²SCAN_in_meV": 0}, "structure": {"cell": {"a": 7.341, "c": 29.149}, "sites": [["Cs", "6c", 0, 0, 0.1422], ["Y", "3a", 0, 0, 0], ["Y", "3b", 0, 0, 0.5], ["Te", "18f", 0.0011, 0.4972, 0.9402], ["O", "6c", 0, 0, 0.261], ["O", "6c", 0, 0, 0.383], ["O", "18f", 0.0062, 0.2486, 0.9515], ["O", "18f", 0.0413, 0.5244, 0.1227]], "relaxed_in": "r²SCAN", "starting_structure": "a measured one from the Crystallography Open Database"}, "notes_on_the_results": {"notes": ["Band gap with the coupling: 3.81 eV, indirect, from a point near k = (0.01, 0.39, 0.54) to Γ, against 3.85 eV without it. Here k is in the reciprocal axes of the conventional cell.", "Without the coupling, neither edge is a threefold level that lies clear of the other bands, so no split-off energy is given."]}, "run_times": {"this_calculation": ["r²SCAN+SOC single point with band energies (26 atoms, 25 k-points, with a search for the band edges over many further k-points): 26 s on 16 vCPUs (AMD EPYC)."]}}